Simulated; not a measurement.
{"material": "P6₃/mmc AuSn(10-10) on P4/mbm Ta₃B₂(111)", "family": "joints between two conductors", "design": {"substrate": "Ta3B2", "film": "AuSn", "fit": 1}, "method": "One abrupt interface between two stoichiometric slabs in vacuum, at 0 K, with the film strained to the substrate. Indices are on the axes of each space group's standard setting. Each crystal was relaxed beforehand in r²SCAN+rVV10 in VASP. The learned potential PET-MAD ranked its faces and endings, and with D3 chose the arrangement, and but for magnetic metals and some other magnets set the film's thinning and inner displacements and each slab's far face, which DFT holds as they are. r²SCAN+rVV10 in our DFT code (PAW, 480 eV, dipole correction) relaxed up to 6 Å on each side of the interface, and the same atoms of each slab alone, for up to three pairs of endings. The values are those of the pair with the highest work of separation less the cost of its two cuts, which is the potential's less what the bare slabs gain in DFT.", "check_against_measurements": {"summary": "The works were compared with published values for 30 pairs. The 6 pairs of solid elements, whose values rest on estimated surface energies, were 0.27 J/m² off (root mean square), but the 24 of a metal on a carbide, nitride or boride, mostly measured as liquid drops and then raised by 28% (the median by which the solid metals' calculated surface energies exceed their liquids' measured surface tensions), were 1.3 J/m² too high on average, and their differences hardly beat predicting none (1.15 against 1.26 J/m²). The work functions of 41 faces, nearly all of elements, were 0.31 eV off, and 0.11 eV too low on average. Works between other compounds, and the distance, are unchecked. About a fifth of the library was added after this comparison: most of its magnets, ordered alloys and semimetals, every crystal of over 24 atoms, and those with Pr, Nd or a noble gas.", "properties": {"work of separation": {"bar": "missed, with an error in a change of 1.18 J/m², against a bar of 0.45 and 1.44 for predicting no change", "least_change_taken_as_resolved": "1.45 J/m²"}, "contact potential": {"bar": "missed, with an error in a change of 0.41 eV, against a bar of 0.30 and 0.82 for predicting no change", "least_change_taken_as_resolved": "0.45 eV"}}}, "warnings": ["Nothing tests how far the two crystals would react in time, or whether this interface could be grown. Other faces, endings or oxygen contents can give very different values."], "caution": "Some of these results are doubtful; see the notes after them.", "substrate": {"formula": "Ta3B2", "space_group": "P4/mbm", "lattice_lengths_A": [6.169, 6.169, 3.28], "face": "(111)", "cells_in_the_ending": 1, "outer_planes_before_relaxing": "B, Ta₄ at 0.7 Å, TaB at 1.6 Å, B₂ at 2.1 Å", "on_the_relaxed_bare_face": "each element's outermost atom lies at a depth of 0.0 Å for B and 0.5 Å for Ta", "bare_work_function_eV": 4.4}, "film": {"formula": "AuSn", "space_group": "P6_3/mmc", "lattice_lengths_A": [4.334, 4.334, 5.586], "face": "(10-10)", "cells_in_the_ending": 1, "outer_planes_before_relaxing": "Sn, Au₂ at 1.3 Å, Sn at 2.5 Å", "on_the_relaxed_bare_face": "each element's outermost atom lies at a depth of 0.0 Å for Sn and 1.2 Å for Au", "note": "The lattice lengths are the unstrained crystal's, and the bare levels the strained film's.", "bare_work_function_eV": 4.37}, "fit": "2 cells of AuSn(10-10) on 1 of Ta₃B₂(111), with [1-213] along [01-1], in 47.6 Å² and 82 atoms; the film is strained by +0.6% and −2.3% in the plane and +0.8% along its normal", "values": {"work_of_separation_J_per_m2": 3.26, "shortest_distance_across_A": 2.4, "contact_potential_eV": -0.03}, "standard_errors": {}, "definitions": {"work_of_separation_J_per_m2": "The energy to part the interface into two relaxed slabs, with the film still strained.", "shortest_distance_across_A": "The shortest distance between an atom of the substrate and one of the film.", "contact_potential_eV": "The film's work function less the substrate's, on the bare faces that join."}, "search": ["the learned potential PET-MAD, with D3's dispersion, relaxed 30 placings of 3 pairs of endings, and has a work of separation of 3.44 J/m² for this one", "Ta₃B₂ ends, before relaxing and in one cell of its face, in B, Ta₄ at 0.7 Å, TaB at 1.6 Å, B₂ at 2.1 Å", "AuSn ends, before relaxing and in one cell of its face, in Sn, Au₂ at 1.3 Å, Sn at 2.5 Å"], "other_endings": ["in the same DFT with Ta₃B₂ ending in TaB, Ta₄ at 0.9 Å, TaB at 1.8 Å, B₂ at 2.2 Å, which ranks 0.12 J/m² behind: contact potential +0.05 eV and work of separation 3.00 J/m², with a bare work function of 4.32 eV for Ta₃B₂ and Sn–B nearest across (its joined cell's furthest atom, of Sn, moved 0.61 Å)", "in the same DFT with Ta₃B₂ ending in B₂, TaB at 0.5 Å, Ta₄ at 1.3 Å, TaB at 2.1 Å, which ranks 0.68 J/m² behind: contact potential −0.64 eV and work of separation 2.44 J/m², with a bare work function of 5.01 eV for Ta₃B₂ and Au–B nearest across (its joined cell's furthest atom, of Au, moved 1.47 Å; less sure, for a rearranged joined cell)"], "bonding": "shortest distance across 2.40 Å (Au–B, the film's atom first); contacts within 1.17 times their covalent radii and 0.7 Å of both atoms' shortest: Au–B 4.2 per nm² at 2.40 Å, Sn–B 4.2 per nm² at 2.49 Å, Au–Ta 16.8 per nm² at 2.82–3.01 Å, Sn–Ta 16.8 per nm² at 2.91–3.14 Å", "structure": {"cell_A": [[6.987, 0.0, 0.0], [-1.54, 6.815, 0.0], [0.0, 0.0, 40.32]], "symbols": "Ta B B Ta B Ta Ta Ta Ta B Ta B B Ta B Ta Ta Ta Ta B Ta B B Ta B Ta Ta Ta Ta B Ta B B Ta B Ta Ta Ta Ta B Ta B B Ta B Ta Ta Ta Ta B Sn Au Au Sn Sn Au Au Sn Sn Au Au Sn Sn Au Au Sn Sn Au Au Sn Sn Au Au Sn Sn Au Au Sn Sn Au Au Sn", "substrate_atoms": 50, "positions_from_the_learned_potential_A": [[2.04, 6.74, 6.62], [1.41, 0.57, 7.0], [2.48, 1.91, 7.0], [0.26, 2.59, 7.31], [5.29, 4.15, 7.53], [4.62, 1.92, 8.05], [0.33, 5.29, 8.05], [4.83, 6.52, 8.08], [2.88, 4.08, 8.07], [2.49, 6.39, 8.85], [2.13, 1.09, 9.18], [-0.24, 1.75, 9.44], [0.97, 3.25, 9.44], [5.63, 3.88, 9.86], [3.68, 5.44, 9.98], [3.09, 3.13, 10.73], [-1.19, 6.52, 10.73], [4.82, 0.92, 10.75], [1.35, 5.32, 10.75], [2.5, 0.8, 11.52], [0.56, 2.35, 11.69], [5.21, 3.0, 12.06], [-0.59, 4.48, 12.06], [4.07, 5.13, 12.44], [2.13, 6.67, 12.63], [1.54, 4.35, 13.37], [5.8, 0.95, 13.37], [3.28, 2.15, 13.37], [-0.2, 6.55, 13.37], [0.95, 2.04, 14.12], [5.99, 3.59, 14.3], [3.67, 4.23, 14.68], [4.85, 5.71, 14.69], [2.53, 6.36, 15.07], [2.13, 1.09, 15.25], [-0.01, 5.59, 16.01], [4.25, 2.19, 16.01], [1.73, 3.39, 16.0], [-0.2, 0.97, 16.0], [-0.61, 3.28, 16.73], [4.44, 4.83, 16.93], [2.09, 5.44, 17.23], [4.87, 0.17, 17.23], [2.48, 0.81, 17.63], [0.56, 2.34, 17.87], [5.45, 6.8, 18.68], [2.74, 3.41, 18.68], [0.19, 4.59, 18.6], [5.27, 2.21, 18.6], [4.94, 4.43, 19.24], [0.63, 5.1, 33.7], [5.18, 4.25, 32.54], [0.34, 2.54, 32.54], [-1.51, 6.81, 31.41], [-0.74, 3.39, 30.02], [-0.45, 5.95, 28.85], [1.69, 4.24, 28.85], [1.39, 1.69, 27.59], [0.62, 5.09, 26.33], [5.18, 4.25, 25.15], [0.35, 2.51, 25.14], [5.45, 6.74, 23.71], [-0.66, 3.32, 22.74], [-0.96, 5.54, 21.13], [1.53, 4.23, 21.26], [1.67, 1.46, 20.55], [4.89, 1.69, 33.7], [2.46, 0.85, 32.54], [3.06, 5.95, 32.54], [2.76, 3.4, 31.41], [1.98, 6.8, 30.02], [3.82, 2.54, 28.85], [5.95, 0.83, 28.85], [4.11, 5.09, 27.59], [4.88, 1.69, 26.33], [2.45, 0.85, 25.01], [3.05, 5.94, 25.09], [2.81, 3.42, 23.71], [3.49, 0.0, 22.59], [4.11, 3.14, 21.12], [5.92, 0.99, 21.26], [2.7, 6.22, 19.54]], "relaxed_positions_A": [[2.04, 6.74, 6.62], [1.41, 0.57, 7.0], [2.48, 1.91, 7.0], [0.26, 2.59, 7.31], [5.29, 4.15, 7.53], [4.62, 1.92, 8.05], [0.33, 5.29, 8.05], [4.83, 6.52, 8.08], [2.88, 4.08, 8.07], [2.49, 6.39, 8.85], [2.13, 1.09, 9.18], [-0.24, 1.75, 9.44], [0.97, 3.25, 9.44], [5.63, 3.88, 9.86], [3.68, 5.44, 9.98], [3.09, 3.13, 10.73], [-1.19, 6.52, 10.73], [4.82, 0.92, 10.75], [1.35, 5.32, 10.75], [2.5, 0.8, 11.52], [0.56, 2.35, 11.69], [5.21, 3.0, 12.06], [-0.59, 4.48, 12.06], [4.07, 5.13, 12.44], [2.13, 6.67, 12.63], [1.54, 4.35, 13.37], [5.8, 0.95, 13.37], [3.28, 2.15, 13.37], [-0.2, 6.55, 13.37], [0.94, 2.04, 14.11], [5.99, 3.59, 14.3], [3.67, 4.23, 14.68], [4.85, 5.71, 14.68], [2.53, 6.35, 15.07], [2.13, 1.09, 15.24], [-0.01, 5.6, 16.0], [4.25, 2.18, 16.0], [1.72, 3.38, 15.99], [-0.2, 0.98, 15.99], [-0.61, 3.28, 16.73], [4.44, 4.82, 16.94], [2.09, 5.41, 17.25], [4.89, 0.18, 17.25], [2.48, 0.81, 17.62], [0.56, 2.35, 17.87], [5.46, 6.81, 18.68], [2.73, 3.39, 18.68], [0.2, 4.59, 18.6], [5.27, 2.2, 18.6], [4.95, 4.42, 19.27], [0.65, 5.08, 33.74], [5.2, 4.23, 32.57], [0.36, 2.52, 32.57], [-1.48, 6.79, 31.45], [-0.72, 3.37, 30.06], [-0.42, 5.92, 28.89], [1.71, 4.22, 28.89], [1.41, 1.66, 27.62], [0.64, 5.07, 26.36], [5.2, 4.23, 25.18], [0.37, 2.5, 25.18], [5.48, 6.69, 23.71], [-0.64, 3.3, 22.76], [-0.96, 5.51, 21.12], [1.54, 4.19, 21.26], [1.77, 1.38, 20.55], [4.91, 1.67, 33.74], [2.48, 0.83, 32.57], [3.08, 5.93, 32.57], [2.78, 3.38, 31.45], [2.0, 6.78, 30.06], [3.84, 2.52, 28.89], [5.97, 0.81, 28.89], [4.14, 5.07, 27.62], [4.91, 1.66, 26.36], [2.47, 0.82, 24.99], [3.07, 5.93, 25.13], [2.86, 3.41, 23.71], [3.57, -0.06, 22.6], [4.13, 3.13, 21.12], [5.97, 0.98, 21.26], [2.74, 6.19, 19.52]], "largest_force_eV_per_A": 0.029}, "notes_on_the_results": {"warnings": ["The joined cell has rearranged, moving an atom of Sn in AuSn by 1.9 Å, and another search could end elsewhere."]}, "run_times": ["structure search with the learned potential PET-MAD and D3 (82 atoms): 208 s on 16 vCPUs (AMD EPYC).", "r²SCAN+rVV10 relaxation of a slab in our DFT code, 7 runs (32 to 82 atoms): 73 to 355 s each on 16 vCPUs (AMD EPYC, Intel Xeon).", "r²SCAN+rVV10 single point of a slab in our DFT code, 7 runs (32 to 82 atoms): 46 to 297 s each on 16 vCPUs (AMD EPYC, Intel Xeon)."]}